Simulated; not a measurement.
{"formula": "WO(P2O7)", "space_group": "C2/m", "property": "Bader charges", "method": {"name": "r²SCAN+rVV10, with Bader's analysis of the density", "program": "our DFT code", "known_error": "In our tests on over 100 crystals, our DFT code's and VASP's mean charges of an element differed by 0.01 e in the median, and by about 0.3 e at most, in perchlorates, where our DFT code's match a calculation with all the electrons."}, "notes": ["Sites are numbered by element in the order of the structure's list, and are given only where an element's atoms differ by 0.05 e or more.", "A Bader charge is not an oxidation state: in a salt it's usually smaller, and in an alloy it also counts how the atoms share the space.", "Our own script averages the atoms' charges, and gives any maximum of the density on a bond between two like atoms of a non-metal or metalloid to those atoms.", "The values leave out spin–orbit coupling.", "The remaining notes are on the crystal's structure and ground state.", "The gap in r²SCAN+rVV10 is typically 20 to 30% too narrow, by our tests."], "structure": {"cell": {"a": 15.391, "b": 5.148, "c": 6.901, "beta": 102.55}, "sites": [["W", "4i", 0.0996, 0, 0.2943], ["P", "4i", 0.3365, 0, 0.9531], ["P", "4i", 0.3406, 0, 0.3866], ["O", "4i", 0.0126, 0, 0.7554], ["O", "4i", 0.2424, 0, 0.3611], ["O", "4i", 0.2399, 0, 0.8814], ["O", "4i", 0.3733, 0, 0.1872], ["O", "8j", 0.112, 0.2648, 0.1088], ["O", "8j", 0.1141, 0.2621, 0.5012]], "relaxed_in": "r²SCAN+rVV10", "starting_structure": "a calculated one from the Materials Project"}, "values": {"mean_charges_e": {"W": 3.2, "P": 3.91, "O": -1.38}, "charges_of_unlike_sites_e": {"P1": 3.88, "P2": 3.94, "O1": -0.79, "O2": -1.52, "O3": -1.5, "O4": -1.59, "O5": -1.38, "O6": -1.42}, "mean_basin_volumes_Å3": {"W": 8.8, "P": 2.8, "O": 14.8}}, "ground_state": {"method": "r²SCAN+rVV10", "program": "our DFT code", "energy_above_hull_meV_per_atom": 0, "magnetic_order": "none"}, "run_times": {"this_property": ["Our DFT code, r²SCAN+rVV10 single point with Bader charges (22 atoms, 144 k-points): 9 s on 16 vCPUs (AMD EPYC)."]}}